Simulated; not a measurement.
{"formula": "LiCuVO4", "space_group": "Imma", "property": "relaxed structure and ground state", "method": {"name": "B3LYP", "program": "dft", "in_general": "The crystal is relaxed with density functional theory in a plane-wave PAW code, using B3LYP, a hybrid functional that was fitted to molecules, with a fifth of exact exchange, with spin. DFT starts from a learned potential's guess (PET-MAD or PET-OMat) where that lies near the starting structure, and from the starting structure too where the guess goes far. A few collinear magnetic orders are tried wherever a moment survives, and the relaxation keeps the starting symmetry unless such an order lowers it. All this is at 0 K, for perfectly ordered crystals, without zero-point energy, spin–orbit coupling, a Hubbard U or long-range dispersion forces. Here r²SCAN relaxes each crystal first and searches its magnetic orders. B3LYP then relaxes it again on a coarser k-mesh, and its energy is corrected to the usual mesh by the change that r²SCAN shows between the two. In HSE06, where we tested it, that leaves an error of about 2 meV per atom in an insulator, and up to 20 in a metal. Where both functionals give a crystal no moments and a gap of over 0.15 eV, and r²SCAN shows that the coarser mesh displaces its structure, that is corrected in the same way."}, "values": {"volume_Å3_per_atom": 10.78, "density_g_per_cm3": 4.08, "band_gap_eV": 3.6, "least_direct_gap_eV": 3.65, "magnetic_order": "antiferromagnetic", "net_spin_moment_μB_per_formula_unit": 0.0, "largest_atomic_spin_moment_μB": 0.72}, "structure": {"cell": {"a": 5.629, "b": 5.735, "c": 9.351}, "sites": [["Li", "4c", 0.25, 0.25, 0.25], ["Cu", "4a", 0, 0, 0], ["V", "4e", 0, 0.25, 0.6189], ["O", "8h", 0, 0.0131, 0.721], ["O", "8i", 0.2377, 0.25, -0.0093]], "relaxed_in": "B3LYP", "starting_structure": "a measured one from the Crystallography Open Database", "before_relaxation": {"space_group": "Imma", "cell": {"a": 5.662, "b": 5.809, "c": 8.758}, "sites": [["Li", "4c", 0.25, 0.25, 0.25], ["Cu", "4a", 0, 0, 0], ["V", "4e", 0, 0.25, 0.614], ["O", "8h", 0, 0.0164, 0.7252], ["O", "8i", 0.2352, 0.25, 0.0007]]}}, "measured": ["Measured at an unlisted temperature: a = 5.662 Å, b = 5.809 Å and c = 8.758 Å (Acta Crystallographica C 45, 1205, 1989; COD 1000251). The relaxed volume is 4.8% larger. In the measured cell, the relaxed fractional coordinates put every atom within 0.09 Å of its measured place."], "notes_on_the_results": {"notes": ["Relaxed LiCuVO₄: space group Imma, 14 atoms in the primitive cell, 10.78 Å³ per atom, 4.08 g/cm³", "Neighbours: Li has 6 O (4 at 2.08 and 2 at 2.43 Å) [LiO₆ octahedron, uneven bonds, angles 84 to 96°]. Cu has 6 O (4 at 1.96 and 2 at 2.61 Å). V has 4 O (2 at 1.66 and 2 at 1.80 Å) [VO₄ tetrahedron]. O1 has 1 V at 1.66 Å, 2 Li at 2.08 Å and 1 Cu at 2.61 Å. O2 has 1 V at 1.80 Å, 2 Cu at 1.96 Å and 1 Li at 2.43 Å. The shortest Li–Li distance is 2.81 Å, Cu–Cu 2.87 Å, Li–Cu 3.08 Å, Cu–V 3.35 Å, Li–V 3.42 Å and V–V 3.63 Å.", "Formation energy: −2.084 eV per atom, from bcc Li (space group Im-3m), fcc Cu (space group Fm-3m), bcc V (space group Im-3m) and O₂ molecules.", "Magnetism: undecided, since B3LYP can't rank its best parallel and opposed orders. The results here are for the one that is antiferromagnetic, with no net moment. Spins are opposed in half of the Cu–Cu pairs at 2.87 Å. The spins form (011) layers 2.4 Å apart, two up and two down. The moments within atomic spheres, whose radii are about 0.4 of each atom's shortest bond and so grow with it, are Cu ±0.72; O2 ±0.11 and 0.00 μB. r²SCAN searched the magnetic orders from nine collinear starts, and its best with opposed spins was then relaxed in B3LYP, as were parallel spins. In B3LYP it lies 0.6 meV per Cu below them, give or take 28 on these k-meshes, which is too little to rank them. The order that can't be ranked against this one has a net moment. So that difference isn't given as the energy between orders. In r²SCAN itself, the best order with opposed spins lies 3.6 meV per Cu below parallel spins.", "r²SCAN had relaxed the crystal to 10.13 Å³ per atom.", "Band gap (B3LYP): 3.60 eV, indirect. The least direct gap is 3.65 eV. That is in the zone of the magnetic cell, which is twice as large as the crystal's primitive cell and folds its bands. On this structure r²SCAN's gap is 1.46 eV, and direct."]}, "run_times": {"this_calculation": ["r²SCAN single point, 10 runs: from 7 s (14 atoms, 72 k-points, light settings) to 33 s (28 atoms, 25 k-points, spin-polarised) on 4 vCPUs (AMD EPYC), summing to 2.3 min.", "r²SCAN single point, 11 runs (spin-polarised): from 6 s (14 atoms, 245 k-points) to 32 s (28 atoms, 192 k-points) on 16 vCPUs, summing to 2.9 min.", "r²SCAN relaxation (14 atoms, 5×5×5 k-mesh, spin-polarised, 7 steps): 13 s on 16 vCPUs (AMD EPYC).", "B3LYP single point, 2 runs (spin-polarised): 45 s (14 atoms, 4×4×4 k-mesh) and 1.9 min (28 atoms, 32 k-points) on 16 vCPUs (Intel Xeon).", "PBEsol+U single point, 4 runs (spin-polarised): from 7 s (14 atoms, 16 k-points) to 19 s (28 atoms, 15 k-points) on 4 vCPUs (AMD EPYC), summing to 50 s.", "PBEsol+U search for the lowest filling of the orbitals, 2 runs (spin-polarised, light settings): 24 s (28 atoms, 15 k-points) and 24 s (14 atoms, 16 k-points) on 4 vCPUs (AMD EPYC).", "B3LYP single point, 2 runs (spin-polarised): 66 s (14 atoms, 4×4×4 k-mesh) and 5.0 min (28 atoms, 32 k-points) on 16 vCPUs (AMD EPYC).", "B3LYP relaxation, 4 runs (spin-polarised): from 19 s (14 atoms, 32 k-points, 2 steps) to 8.1 min (28 atoms, 32 k-points, 8 steps) on 16 vCPUs, summing to 12 min.", "r²SCAN single point with band energies, 2 runs (28 atoms, 128 k-points, spin-polarised): 19 s (bands at 6 k-points) and 68 s (bands at 80 k-points) on 16 vCPUs.", "B3LYP single point with band energies (28 atoms, 24 k-points, bands at 2 k-points, spin-polarised): 69 s on 16 vCPUs (AMD EPYC).", "Together these used 7.2 vCPU-hours."]}}